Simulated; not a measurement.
{"film": "amorphous In–Ga oxide (In:Ga = 2:1)", "defect": "one H in an oxygen vacancy", "method": "Plane-wave PAW DFT in our DFT code, at the one k-point (¼, ¼, ¼) and at the film's own fixed lattice. r²SCAN found the structures, with the middle of a smooth cutoff at 330 eV in the searches and then at 540 eV. HSE06, DD-PBE0 and HISS are single points at those structures, at 510 eV. DD-PBE0 has 1/ε∞ = 0.259 of exact exchange, by the film's calculated ε∞, and HISS is a double range-separated hybrid. An even number of electrons was relaxed without spin, and then tested for a lower magnetic state in r²SCAN, but in the hybrids only at saddles with a narrow gap. \"HSE06, relaxed\" is no single point, but has each structure converged again in HSE06. At each charge DFT relaxed starting structures about the site, and for a full shell that stayed there a learned potential proposed more. The lowest form at the site was taken, which needn't be the lowest in the cell. Where hops were searched, it then settled, step by step, into any lower minimum that it reaches with its electrons kept, either over less than 0.2 eV or, if that minimum is no hop away, by a way no higher than its lowest hop. Values are for the settled form unless they say otherwise. Only forms with the H on metal were searched, and a hydroxyl beside trapped electrons may lie lower. Further electrons count as the defect's if a metal within 4.2 Å of the H has a good share of them, so their trap may be a new bond beside it. Some starts at −1 moved metals or an O by 1 to 3 Å to make room for one, and how fast such a form arises is unknown. The learned potential followed up only the first round of those starts, and only where that gave a new or lower form. A formation energy has the Fermi level at the conduction edge, counts O from ½O₂ and H from ½H₂ at rest, and has Kumagai and Oba's correction for a charge's images. A level (q/q′) is the Fermi level at which those charges tie. Levels are counted from the same method's conduction edge in the perfect cell, with its atoms at rest, so a negative one is in the gap and a positive one in the band. A hop moves an O or H by over 1.5 Å to another site, or changes what an H is bonded to. It keeps any trapped electrons at every minimum and saddle on its way, and in r²SCAN has a barrier back of at least 0.15 eV. Its barrier is r²SCAN's highest saddle over the start, with no zero-point energy or correction for images. Where it has several, those within 0.1 eV of that one were tested too, and some lower ones, as where its prefactor is large. Its rate adds the waiting time over any of them that lengthens the wait by a quarter or more in some method. An untested one may still be the slowest. A rate is along that one way, and counts no time in any minimum but the start. A hop's end may fall further. A single hop may be undone, so these aren't the activation energies of diffusion. Rates are from harmonic transition-state theory with quantum modes and no thermal expansion, times Skodje and Truhlar's tunnelling factor for a parabolic barrier. A prefactor is one saddle's rate divided by exp(−barrier/kT), so it includes the zero-point energy, which the barrier leaves out. Every method's rate has r²SCAN's prefactor, in which any other mode within 15 cm⁻¹ of zero counts as 15. A site that has no such form, as one that traps nothing, has no value. A hop is a site's lowest of its sort in r²SCAN, even where the defect would sooner ionise. A site has no value where none of that sort was converged, and may have none where its search suggests a lower one, so those that have one needn't be typical. Nor has it one in a method in which the hop is shallow, with a filled level at its start or a counted saddle over the conduction edge or within 0.3 eV of it. Two sites of a cell that give the same values, as where they lead to one form, count once. Each quantity is over the sites that have it in all the methods shown, and a method that lacks over a fifth of its sites isn't shown. Sites are grouped by the metals about the vacant site, the hydroxyl's O or the hydride, and for a level about the O that was taken out.", "film's_making": "The film is modelled by 8 cubic, periodic and stoichiometric cells of 180 atoms, with no surface and no hydrogen of their own. A learned potential cooled each from a melt, at 10 K/ps from 1,900 to 700 K, at no pressure. r²SCAN relaxed the cells to zero pressure, though a cube keeps a shear stress of about 1 GPa, and aged them: it put a vacancy (neutral, and +2) or a proton at each O, or a hydride beside each metal atom, relaxed, undid that and relaxed again, and kept any form that was over 0.04 eV lower with no O–O or metal–metal bond. A wider search can still find lower ones. A sputtered or ALD film isn't made so, and its structure may differ.", "known_errors": {"levels": "At 34 sites r²SCAN's search was repeated with twice the effort and another seed. Of their 60 forms, 49 kept their energy within 0.05 eV. Seven came out lower, by up to 0.4 eV (about 30% of r²SCAN's gap), and four higher, by up to 0.75. Forms in five compositions were relaxed again in cells eight times as large, in r²SCAN at the lower cutoff and with no new search. Some bare vacancies then gave their electrons to the band, and fell by 0.4 to 1.5 eV (30% of r²SCAN's gap or more), so the small cell can hold forms that a film wouldn't. They were all three neutral ones whose filled level lay within 0.3 eV of the conduction edge, three of 13 from there to 0.7, and seven of nine at +1 within 0.6, but none of 13 deeper forms. With electrons kept at the defect, 39 levels moved by 0.05 eV (root mean square; 4% of that gap), and 81 formation energies by 0.06, but 20 others, in which more than five atoms move over 0.5 Å, by 0.18 (15%). At the same structures, 16 r²SCAN levels differed in VASP by 0.04 eV, and 40 formation energies by 0.07 (root mean squares; 3 and 5% of the gap). From each method's conduction edge, 29 levels lay on average 0.57 eV higher in r²SCAN than in the RPA with G₀W₀'s edge, and 0.40 higher in HSE06 (19 and 14% of G₀W₀'s gap). DD-PBE0's and HISS's differed from the RPA's by 2 and 5% of it (root mean squares), though their gaps are 17% wider. Those tests were made before starts that rearrange the film were added at −1. With about twice the starts, that form's energy then stayed within 0.05 eV at 11 of 16 sites, fell at two, by up to 0.7 eV (about half of r²SCAN's gap), and rose at three, by up to 0.5. In cells eight times as large, 20 forms with two electrons trapped beside one H were relaxed again too. Five of the nine whose filled level lay over r²SCAN's conduction edge or within 0.3 eV of it gave them to the band, but none of 11 deeper ones. With their electrons kept, their levels moved by 0.05 eV (root mean square; 3% of r²SCAN's gap). ", "hops": "At 34 sites r²SCAN's search was repeated with twice the effort and another seed. Of their 50 lowest barriers, 37 stayed within 0.05 eV. The rest moved by a median of 24%, and three several-fold, mostly as the defect began in another form. At the full cutoff and with opposite finite differences, 12 hops' r²SCAN prefactors moved by 0.08 of a decade (root mean square; 20%), but the harmonic approximation itself wasn't tested. Converged again in cells eight times as large, in r²SCAN at the lower cutoff, 61 barriers moved by 0.10 eV (root mean square; 12% of their mean), and most where the defect rearranges the film widely. Nine more had saddles whose filled level lay over r²SCAN's conduction edge or within 0.3 eV of it, and at least four of those ionised. Even with their electrons kept at the defect, the nine fell by 25% on average (17% in HSE06 at those structures), and two by over 75%. At the same structures, 31 r²SCAN barriers differed in VASP by 0.05 eV (root mean square; 6%). Against the RPA at the same structures, 36 barriers of defects with H were on average 12% lower in r²SCAN, and 7 to 8% in HSE06 and DD-PBE0, while HISS's scattered by 12%. For 24 of bare vacancies, the root mean square difference was 5% in HSE06 and DD-PBE0, 10% in r²SCAN and 14% in HISS."}, "lab_check": {"levels": "We found no measured thermodynamic level or formation energy of this defect in an amorphous film, so those and their trends with composition are unchecked. In crystalline ZnO, r²SCAN makes H on an O site a shallow donor, as is observed. Five of hydrogen's harmonic wavenumbers in crystalline ZnO and In₂O₃ were 5.3% from measured ones in r²SCAN (root mean square, with the stretches' anharmonicity taken out), which just misses our bar of 5%. This defect's two were 8% low and 5% high. HSE06's gap of amorphous InGaZnO₄ is 21% under measured ones, and DD-PBE0's and HISS's are 8 to 9% over.", "hops": "We found no measured barrier or rate that is known to be this defect's, so these values are unchecked. Models of films' anneals and transistors' drift that were built on like calculations have missed their tests against measurements."}, "density_g/cm³": 6.44, "sites": "24 in 8 cells, each chosen at random, apart from its cell's others", "mean_gap_eV": {"r²SCAN": 1.44, "HSE06": 2.44, "DD-PBE0": 3.22, "HISS": 3.4, "HSE06, relaxed": 2.49}, "sites_that_trap_no_further_electrons_in_r²SCAN,_which_alone_searched_them": 0, "other_sites_by_their_stable_charge_at_the_conduction_edge,_before_any_hop": {"r²SCAN": {"+1": 24}, "HSE06": {"+1": 24}, "DD-PBE0": {"+1": 24}, "HISS": {"+1": 24}, "HSE06, relaxed": {"+1": 23}}, "sites_whose_lowest_way_out_found_in_r²SCAN_is_to_ionise,_by_charge": {"+1": 8}, "the level (+1/−1) from the conduction edge, in eV": {"sites": 23, "mean": {"r²SCAN": 1.19, "HSE06": 1.02, "DD-PBE0": 0.69, "HISS": 0.72, "HSE06, relaxed": 0.97}, "standard_deviation": {"r²SCAN": 0.29, "HSE06": 0.31, "DD-PBE0": 0.32, "HISS": 0.37, "HSE06, relaxed": 0.32}, "least": {"r²SCAN": 0.8, "HSE06": 0.56, "DD-PBE0": 0.22, "HISS": 0.04, "HSE06, relaxed": 0.51}, "most": {"r²SCAN": 2.05, "HSE06": 2.0, "DD-PBE0": 1.68, "HISS": 1.82, "HSE06, relaxed": 1.98}, "HSE06's_mean_by_the_metals": {"In2Ga": "0.95 at 9 sites", "In2Ga2": "0.87 at 3 sites", "In4": "1.35 at 5 sites", "InGa2": "1.01 at 4 sites"}, "note": "At 1 of the film's sites the form at charge −1 lies over 1 eV above another trap that its search found, and such sites raise the mean. At 13 of those 23 sites it rests on a form that is shallow in r²SCAN, with a filled level over the conduction edge or within 0.3 eV of it, and half or more of such forms ionised in a larger cell."}, "the level (+1/−1) from the conduction edge once each charge has made the most downhill of its lowest few hops, if any, in eV": {"sites": 23, "mean": {"r²SCAN": 1.28, "HSE06": 1.13, "DD-PBE0": 0.8, "HISS": 0.79, "HSE06, relaxed": 1.08}, "standard_deviation": {"r²SCAN": 0.27, "HSE06": 0.32, "DD-PBE0": 0.32, "HISS": 0.38, "HSE06, relaxed": 0.32}, "least": {"r²SCAN": 0.8, "HSE06": 0.57, "DD-PBE0": 0.25, "HISS": 0.09, "HSE06, relaxed": 0.54}, "most": {"r²SCAN": 2.05, "HSE06": 2.0, "DD-PBE0": 1.68, "HISS": 1.82, "HSE06, relaxed": 1.98}, "HSE06's_mean_by_the_metals": {"In2Ga": "1.11 at 9 sites", "In2Ga2": "1.04 at 3 sites", "In4": "1.39 at 5 sites", "InGa2": "1.11 at 4 sites"}, "note": "At 1 of the film's sites the form at charge −1 lies over 1 eV above another trap that its search found, and such sites raise the mean. At 13 of those 23 sites it rests on a form that is shallow in r²SCAN, with a filled level over the conduction edge or within 0.3 eV of it, and half or more of such forms ionised in a larger cell."}, "the formation energy at charge +1, in eV": {"sites": 23, "mean": {"r²SCAN": 2.9, "HSE06": 2.86, "DD-PBE0": 3.21, "HISS": 3.48, "HSE06, relaxed": 2.92}, "standard_deviation": {"r²SCAN": 0.33, "HSE06": 0.36, "DD-PBE0": 0.36, "HISS": 0.4, "HSE06, relaxed": 0.35}, "least": {"r²SCAN": 2.24, "HSE06": 2.01, "DD-PBE0": 2.35, "HISS": 2.38, "HSE06, relaxed": 2.02}, "most": {"r²SCAN": 3.4, "HSE06": 3.41, "DD-PBE0": 3.76, "HISS": 4.13, "HSE06, relaxed": 3.45}, "HSE06's_mean_by_the_metals": {"In2Ga": "2.87 at 9 sites", "In2Ga2": "3.25 at 3 sites", "In4": "2.73 at 5 sites", "InGa2": "2.79 at 4 sites"}}, "the formation energy at charge −1, in eV": {"sites": 23, "mean": {"r²SCAN": 5.28, "HSE06": 4.91, "DD-PBE0": 4.59, "HISS": 4.92, "HSE06, relaxed": 4.86}, "standard_deviation": {"r²SCAN": 0.56, "HSE06": 0.57, "DD-PBE0": 0.58, "HISS": 0.65, "HSE06, relaxed": 0.56}, "least": {"r²SCAN": 4.42, "HSE06": 4.0, "DD-PBE0": 3.67, "HISS": 3.92, "HSE06, relaxed": 3.97}, "most": {"r²SCAN": 6.68, "HSE06": 6.27, "DD-PBE0": 5.98, "HISS": 6.47, "HSE06, relaxed": 6.22}, "HSE06's_mean_by_the_metals": {"In2Ga": "4.77 at 9 sites", "In2Ga2": "4.98 at 3 sites", "In4": "5.44 at 5 sites", "InGa2": "4.81 at 4 sites"}, "note": "At 1 of the film's sites the form at charge −1 lies over 1 eV above another trap that its search found, and such sites raise the mean. At 13 of those 23 sites it rests on a form that is shallow in r²SCAN, with a filled level over the conduction edge or within 0.3 eV of it, and half or more of such forms ionised in a larger cell."}, "the trapped electrons' Kohn–Sham level, where it's the highest filled one, at charge −1, from the conduction edge, in eV": {"sites": 23, "mean": {"r²SCAN": -0.31, "HSE06": -0.86, "DD-PBE0": -1.58, "HISS": -1.4, "HSE06, relaxed": -0.97}, "standard_deviation": {"r²SCAN": 0.26, "HSE06": 0.32, "DD-PBE0": 0.34, "HISS": 0.39, "HSE06, relaxed": 0.28}, "least": {"r²SCAN": -0.71, "HSE06": -1.32, "DD-PBE0": -2.05, "HISS": -1.94, "HSE06, relaxed": -1.43}, "most": {"r²SCAN": 0.12, "HSE06": -0.3, "DD-PBE0": -1.0, "HISS": -0.71, "HSE06, relaxed": -0.44}, "HSE06's_mean_by_the_metals": {"In2Ga": "-0.71 at 9 sites", "In2Ga2": "-1.21 at 3 sites", "In4": "-0.81 at 5 sites", "InGa2": "-0.84 at 4 sites"}, "note": "It leaves out any site whose level is buried in the valence band in one of these methods, and so may be too shallow. At 13 of those 23 sites it rests on a form that is shallow in r²SCAN, with a filled level over the conduction edge or within 0.3 eV of it, and half or more of such forms ionised in a larger cell."}, "the energy of filling the same site's vacancy from H₂, from charge 0 to +1, for each H and with electrons at the conduction edge, in eV": {"sites": 17, "mean": {"r²SCAN": -0.83, "HSE06": -0.65, "DD-PBE0": -0.34, "HISS": -0.51, "HSE06, relaxed": -0.6}, "standard_deviation": {"r²SCAN": 0.2, "HSE06": 0.22, "DD-PBE0": 0.22, "HISS": 0.28, "HSE06, relaxed": 0.21}, "least": {"r²SCAN": -1.3, "HSE06": -1.12, "DD-PBE0": -0.82, "HISS": -1.01, "HSE06, relaxed": -1.07}, "most": {"r²SCAN": -0.61, "HSE06": -0.35, "DD-PBE0": -0.04, "HISS": -0.05, "HSE06, relaxed": -0.32}, "HSE06's_mean_by_the_metals": {"In2Ga": "-0.64 at 8 sites", "In2Ga2": "-0.71 at 3 sites", "In4": "-0.50 at 3 sites"}}, "the energy of filling the same site's vacancy from H₂, from charge +2 to +1, for each H and with electrons at the conduction edge, in eV": {"sites": 19, "mean": {"r²SCAN": 0.19, "HSE06": 0.07, "DD-PBE0": -0.28, "HISS": -0.37}, "standard_deviation": {"r²SCAN": 0.48, "HSE06": 0.52, "DD-PBE0": 0.53, "HISS": 0.61}, "least": {"r²SCAN": -0.93, "HSE06": -1.18, "DD-PBE0": -1.54, "HISS": -1.78}, "most": {"r²SCAN": 1.01, "HSE06": 0.95, "DD-PBE0": 0.61, "HISS": 0.68}, "HSE06's_mean_by_the_metals": {"In2Ga": "0.08 at 8 sites", "In4": "0.10 at 4 sites"}}, "the barrier of the lowest hop found at charge +1 (H moves among the metals), in eV": {"sites": 18, "mean": {"r²SCAN": 1.72, "HSE06": 1.72, "DD-PBE0": 1.73, "HISS": 1.8, "HSE06, relaxed": 1.72}, "standard_deviation": {"r²SCAN": 0.63, "HSE06": 0.63, "DD-PBE0": 0.63, "HISS": 0.65, "HSE06, relaxed": 0.63}, "least": {"r²SCAN": 0.26, "HSE06": 0.24, "DD-PBE0": 0.24, "HISS": 0.26, "HSE06, relaxed": 0.24}, "most": {"r²SCAN": 2.77, "HSE06": 2.82, "DD-PBE0": 2.84, "HISS": 3.0, "HSE06, relaxed": 2.8}, "HSE06's_mean_by_the_metals": {"In2Ga": "1.95 at 7 sites", "In4": "1.69 at 4 sites", "InGa2": "1.07 at 3 sites"}, "note": "In r²SCAN the defect would probably ionise first at 7 of them."}, "log10 of the rate per second of the lowest hop found at charge +1 (H moves among the metals), at 100 °C": {"sites": 18, "mean": {"r²SCAN": -10.1, "HSE06": -10.1, "DD-PBE0": -10.2, "HISS": -11.1, "HSE06, relaxed": -10.1}, "standard_deviation": {"r²SCAN": 8.7, "HSE06": 8.5, "DD-PBE0": 8.6, "HISS": 8.7, "HSE06, relaxed": 8.6}}, "log10 of the rate per second of the lowest hop found at charge +1 (H moves among the metals), at 250 °C": {"sites": 18, "mean": {"r²SCAN": -3.4, "HSE06": -3.4, "DD-PBE0": -3.5, "HISS": -4.1, "HSE06, relaxed": -3.4}, "standard_deviation": {"r²SCAN": 6.2, "HSE06": 6.1, "DD-PBE0": 6.1, "HISS": 6.2, "HSE06, relaxed": 6.1}}, "log10 of the rate per second of the lowest hop found at charge +1 (H moves among the metals), at 400 °C": {"sites": 18, "mean": {"r²SCAN": 0.3, "HSE06": 0.3, "DD-PBE0": 0.2, "HISS": -0.3, "HSE06, relaxed": 0.3}, "standard_deviation": {"r²SCAN": 4.8, "HSE06": 4.8, "DD-PBE0": 4.8, "HISS": 4.8, "HSE06, relaxed": 4.8}}, "the barrier of the lowest hop found at charge +1 (from H on metal to a hydroxyl), in eV": {"sites": 21, "mean": {"r²SCAN": 1.18, "HSE06": 1.23, "DD-PBE0": 1.25, "HISS": 1.44, "HSE06, relaxed": 1.22}, "standard_deviation": {"r²SCAN": 0.38, "HSE06": 0.4, "DD-PBE0": 0.4, "HISS": 0.47, "HSE06, relaxed": 0.39}, "least": {"r²SCAN": 0.36, "HSE06": 0.37, "DD-PBE0": 0.37, "HISS": 0.42, "HSE06, relaxed": 0.39}, "most": {"r²SCAN": 1.75, "HSE06": 1.8, "DD-PBE0": 1.82, "HISS": 2.06, "HSE06, relaxed": 1.77}, "HSE06's_mean_by_the_metals": {"In2Ga": "1.07 at 9 sites", "In2Ga2": "1.37 at 3 sites", "In4": "1.24 at 4 sites", "InGa2": "1.27 at 3 sites"}, "note": "In r²SCAN the defect would probably ionise first at 7 of them."}, "log10 of the rate per second of the lowest hop found at charge +1 (from H on metal to a hydroxyl), at 100 °C": {"sites": 21, "mean": {"r²SCAN": -1.3, "HSE06": -2.0, "DD-PBE0": -2.3, "HISS": -4.9, "HSE06, relaxed": -2.0}, "standard_deviation": {"r²SCAN": 4.9, "HSE06": 5.0, "DD-PBE0": 5.1, "HISS": 5.9, "HSE06, relaxed": 4.9}}, "log10 of the rate per second of the lowest hop found at charge +1 (from H on metal to a hydroxyl), at 250 °C": {"sites": 21, "mean": {"r²SCAN": 2.8, "HSE06": 2.3, "DD-PBE0": 2.1, "HISS": 0.2, "HSE06, relaxed": 2.3}, "standard_deviation": {"r²SCAN": 3.5, "HSE06": 3.6, "DD-PBE0": 3.6, "HISS": 4.2, "HSE06, relaxed": 3.5}}, "log10 of the rate per second of the lowest hop found at charge +1 (from H on metal to a hydroxyl), at 400 °C": {"sites": 21, "mean": {"r²SCAN": 5.1, "HSE06": 4.8, "DD-PBE0": 4.6, "HISS": 3.2, "HSE06, relaxed": 4.8}, "standard_deviation": {"r²SCAN": 2.7, "HSE06": 2.8, "DD-PBE0": 2.8, "HISS": 3.2, "HSE06, relaxed": 2.7}}}